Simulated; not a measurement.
{"formula": "Zn2CoCl6", "space_group": "C2/c", "property": "relaxed structure and formation energy", "method": {"name": "r²SCAN+U+rVV10 (U = 2.3 eV on Co)", "program": "dft", "known_error": "On oxides and halides with a U in our tests, it missed measured formation enthalpies by 0.03 eV per atom and volumes by 2% on average. Its competing phases and elements may have used any of our builds. Put on one zero, their energies agreed within 0.13 meV per atom in nine of ten, but about one magnetic run in fifty ended in another state."}, "notes": ["A learned potential took the relaxation's first steps, and DFT finished it. No distortion of lower symmetry was looked for, except any that an order of spins or orbitals brings, so the crystal may be unstable against one.", "The hull is built from a list of measured and predicted phases of these elements, in the same method. Most of those were relaxed by a learned potential and then loosely by DFT, which in a few left the potential's cell as it was.", "The energies of the metals with a U, and of O₂, F₂ and Cl₂, each have a shift that is fitted to measured formation enthalpies.", "A label such as Cl1 counts that element's sites, in the structure's order.", "The formation energy is relative to hcp Zn, Co's fitted energy and Cl₂'s fitted energy.", "Our list of phases has no other structure of this formula, so none was compared.", "In our tests on five chlorides and bromides, the gap in r²SCAN with a U was up to 1.5 eV too narrow.", "r²SCAN+U+rVV10 can choose the wrong magnetic order, or give one to a crystal that really has none."], "caution": "Some of these results are doubtful; see the notes after them.", "values": {"formation_energy_eV_per_atom": -1.213, "energy_above_hull_meV_per_atom": 39, "band_gap_eV": 3.65, "gap_is_direct": true, "least_direct_gap_eV": 3.65, "density_g_per_cm3": 3.03, "volume_Å3_per_atom": 24.52, "magnetic_order": "antiferromagnetic", "kind_of_order_is_decided_in_this_method": true, "net_moment_μB_per_formula_unit": 0.0, "dimensions_of_bonding": 3, "is_polar": false, "nearest_neighbours_Å": {"Zn–Cl": 2.26, "Co–Cl": 2.29}, "neighbours": {"Zn": "4 Cl (2 at 2.26, 1 at 2.27 and 1 at 2.29 Å) [ZnCl₄ tetrahedron, angles 103 to 121°]", "Co": "4 Cl at 2.29 Å [CoCl₄ tetrahedron, angles 101 to 123°]", "Cl1": "1 Zn at 2.27 Å and 1 Co at 2.29 Å (Zn–Cl–Co 115°)", "Cl2": "1 Zn at 2.26 Å and 1 Co at 2.29 Å (Zn–Cl–Co 113°)", "Cl3": "2 Zn at 2.26 and 2.29 Å (108° apart)"}, "shortest_distances_of_other_pairs_Å": {"Zn–Zn": 3.68, "Zn–Co": 3.79}, "lowest_mixture_of_other_formulas": [{"formula": "ZnCl2", "space_group": "P4_2/nmc", "share_of_atoms": 0.667, "formation_energy_eV_per_atom": -1.349, "structure_is_from": "the Materials Project"}, {"formula": "CoCl2", "space_group": "R-3m", "share_of_atoms": 0.333, "formation_energy_eV_per_atom": -1.06, "structure_is_from": "the Materials Project"}], "energy_above_that_mixture_meV_per_atom": 39}, "structure": {"cell": {"a": 12.851, "b": 12.411, "c": 6.042, "beta": 113.61}, "sites": [["Zn", "8f", 0.1992, 0.0846, 0.335], ["Co", "4e", 0, 0.3208, 0.25], ["Cl", "8f", 0.1134, 0.4125, 0.5907], ["Cl", "8f", 0.1195, 0.233, 0.1143], ["Cl", "8f", 0.1397, 0.0764, 0.6393]], "relaxed_in": "r²SCAN+U+rVV10 (U = 2.3 eV on Co)", "before_relaxation": {"source": "a calculated one from the Alexandria database", "space_group": "C2/c", "cell": {"a": 13.42, "b": 13.737, "c": 6.344, "beta": 115.16}, "sites": [["Zn", "8f", 0.2324, 0.0801, 0.3842], ["Co", "4e", 0, 0.2756, 0.25], ["Cl", "8f", 0.0955, 0.3696, 0.5658], ["Cl", "8f", 0.1068, 0.1864, 0.127], ["Cl", "8f", 0.2072, 0.0734, 0.7196]]}}, "notes_on_the_results": {"notes": ["The crystal's relaxation moved far from the starting structure.", "Through its 4 Cl, Zn shares corners with 2 Zn (Zn–Cl–Zn 108°) and 2 Co. Through its 4 Cl, Co shares corners with 4 Zn.", "Occupations of the d shells' natural orbitals, out of 1 for each spin, with U = 2.3 eV on Co: Co, majority 1.00 × 4, 0.99 and minority 0.99 × 2, 0.13, 0.09 × 2.", "The electrons with a U may settle in several states, and this is the lowest that a search found in this cell.", "The band gap is direct, at a point near k = (0.3, 0, −0.08). The conduction bands are as low at Γ, to within 0.01 eV. Here k is in the reciprocal axes of the conventional cell."]}, "run_times": {"relaxation_and_ground_state": ["The learned potential PET-OMat, first guess at the structure, which DFT may not use (18 atoms): 9 s on 4 vCPUs (AMD EPYC).", "r²SCAN+U+rVV10 single point, 22 runs (spin-polarised): from 7 s (18 atoms, 24 k-points, light settings) to 45 s (18 atoms, 90 k-points) on 16 vCPUs, summing to 6.9 min.", "r²SCAN+U+rVV10 single point, 5 runs (18 atoms, light settings): from 14 s (18 k-points) to 37 s (18 k-points, spin-polarised) on 4 vCPUs (Intel Xeon), summing to 2.0 min.", "r²SCAN+U+rVV10 search for the lowest filling of the orbitals, 2 runs (18 atoms, 12 k-points, spin-polarised, light settings): 60 s to 4.3 min each on 4 vCPUs (Intel Xeon).", "r²SCAN+U+rVV10 relaxation, 2 runs (18 atoms, 24 k-points, spin-polarised): 14 s (2 steps) and 71 s (11 steps) on 16 vCPUs (Intel Xeon).", "r²SCAN+U+rVV10 single point with band energies, 3 runs (18 atoms, 90 k-points, spin-polarised): from 33 s (bands at 68 k-points) to 64 s (bands at 45 k-points) on 16 vCPUs, summing to 2.3 min.", "Together these used 3.3 vCPU-hours."]}}